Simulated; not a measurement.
{"formula": "SrCuOsO5", "space_group": "C2/c", "property": "relaxed structure and formation energy", "method": {"name": "r²SCAN", "program": "dft", "known_error": "On oxides and halides in our tests, it missed measured formation enthalpies by 0.07 eV per atom and volumes by 1% on average. Its competing phases and elements may have used any of our builds. Put on one zero, their energies agreed within 0.13 meV per atom in nine of ten, but about one magnetic run in fifty ended in another state."}, "notes": ["A learned potential took the relaxation's first steps, and DFT finished it. No distortion of lower symmetry was looked for, except any that an order of spins or orbitals brings, so the crystal may be unstable against one.", "The values with spin–orbit coupling rest on a further run, with no atom moved and the spins started along c. All the others leave it out.", "The hull is built from a list of measured and predicted phases of these elements, in the same method. Most of those were relaxed by a learned potential and then loosely by DFT, which in a few left the potential's cell as it was.", "In our tests the cohesive energies of 22 transition metals missed by 0.4 eV per atom on average, and a compound carries its elements' errors in proportion.", "The states at the Fermi level are averaged over about 0.1 eV.", "A label such as O1 counts that element's sites, in the structure's order.", "The formation energy is relative to fcc Sr (ferromagnetic in r²SCAN, unlike the real metal; the moments lower that metal by about 8 meV per Sr atom), fcc Cu, hcp Os and O₂ molecules.", "Our list of phases has no other structure of this formula, so none was compared.", "r²SCAN binds monovalent Cu in oxides too weakly against divalent Cu and the metal, by about 0.1 eV for each Cu atom in our test against measurement. So it makes Cu₂O unstable against CuO and Cu, though the real one is stable.", "Without a U, r²SCAN can turn an insulating oxide or halide with moments into a metal.", "The magnetic orders were compared without spin–orbit coupling, which is strong on Os, and can change which is lowest.", "r²SCAN can give a metal moments that are too large, or that the real one lacks, and can choose the wrong order."], "caution": "Some of these results are doubtful; see the notes after them.", "values": {"formation_energy_eV_per_atom": -1.597, "energy_above_hull_meV_per_atom": 22, "cohesive_energy_eV_per_atom": 5.1, "band_gap_eV": 0.0, "states_at_fermi_level_per_eV_per_atom": 0.3, "unenhanced_sommerfeld_coefficient_mJ_per_K2_per_mol_of_atoms": 0.71, "density_g_per_cm3": 6.69, "volume_Å3_per_atom": 13.08, "magnetic_order": "ferromagnetic", "kind_of_order_is_decided_in_this_method": false, "net_moment_μB_per_formula_unit": 1.0, "formation_energy_with_spin_orbit_eV_per_atom": -1.602, "band_gap_with_spin_orbit_eV": 0.0, "states_at_fermi_level_with_spin_orbit_per_eV_per_atom": 0.32, "dimensions_of_bonding": 3, "is_polar": false, "nearest_neighbours_Å": {"Os–O": 1.87, "Cu–O": 1.9, "Sr–O": 2.5}, "neighbours": {"Sr": "9 O (7 at 2.50 to 2.70 and 2 at 3.32 Å) and 1 Cu at 3.33 Å [2 more O at 3.75 Å]", "Cu": "4 O (2 at 1.90 and 2 at 1.94 Å) [CuO₄ tetrahedron, angles 100 to 120°]", "Os": "6 O (2 at 1.87, 2 at 1.90 and 2 at 1.93 Å) [OsO₆ octahedron, angles 86 to 94°]", "O1": "2 Os at 1.93 Å (143° apart) and 1 Sr at 2.50 Å", "O2": "1 Cu at 1.90 Å, 1 Os at 1.90 Å (Cu–O–Os 131°) and 2 Sr at 2.51 and 2.70 Å", "O3": "1 Os at 1.87 Å, 1 Cu at 1.94 Å (Os–O–Cu 140°) and 2 Sr at 2.55 and 3.32 Å"}, "shortest_distances_of_other_pairs_Å": {"Cu–Os": 3.45, "Sr–Os": 3.49, "Os–Os": 3.65}, "lowest_mixture_of_other_formulas": [{"formula": "Sr3Os2O9", "space_group": "R-3m", "share_of_atoms": 0.461, "formation_energy_eV_per_atom": -2.127, "structure_is_from": "our own calculations"}, {"formula": "CuO", "space_group": "C2/c", "share_of_atoms": 0.25, "formation_energy_eV_per_atom": -0.771, "structure_is_from": "the Materials Project"}, {"formula": "Sr4Os6O19", "space_group": "I23", "share_of_atoms": 0.191, "formation_energy_eV_per_atom": -1.815, "structure_is_from": "Alexandria"}, {"formula": "OsO4", "space_group": "C2/c", "share_of_atoms": 0.099, "formation_energy_eV_per_atom": -1.023, "structure_is_from": "the Materials Project"}], "energy_above_that_mixture_meV_per_atom": 22}, "structure": {"cell": {"a": 6.59, "b": 9.372, "c": 7.304, "beta": 111.95}, "sites": [["Sr", "4e", 0, 0.3326, 0.25], ["Cu", "4e", 0, 0.6874, 0.25], ["Os", "4a", 0, 0, 0], ["O", "4e", 0, 0.0654, 0.25], ["O", "8f", 0.0922, 0.188, 0.5912], ["O", "8f", 0.2077, 0.446, 0.9257]], "relaxed_in": "r²SCAN", "before_relaxation": {"source": "a calculated one from the Alexandria database", "space_group": "C2/c", "cell": {"a": 6.642, "b": 9.446, "c": 7.367, "beta": 111.52}, "sites": [["Sr", "4e", 0, 0.3349, 0.25], ["Cu", "4e", 0, 0.6872, 0.25], ["Os", "4a", 0, 0, 0], ["O", "4e", 0, 0.0621, 0.25], ["O", "8f", 0.0942, 0.1877, 0.5919], ["O", "8f", 0.2052, 0.4448, 0.9283]]}}, "notes_on_the_results": {"notes": ["Through its 9 O, Sr shares edges with 4 Sr, 3 Cu and 4 Os, and corners with 2 Cu and 2 Os. Through its 4 O, Cu shares edges with 3 Sr, and corners with 2 Sr and 4 Os. Through its 6 O, Os shares edges with 4 Sr, and corners with 2 Sr, 4 Cu and 2 Os (Os–O–Os 143°).", "The relaxed crystal is itself among the listed phases, one from Alexandria.", "The magnetic order is undecided, since the lowest states are too close to rank with confidence."]}, "run_times": {"relaxation_and_ground_state": ["The learned potential PET-MAD, first guess at the structure, which DFT may not use (16 atoms): 17 s on 4 vCPUs (AMD EPYC).", "r²SCAN single point, 2 runs (16 atoms): 26 s (100 k-points, light settings) and 34 s (48 k-points, spin-polarised) on 4 vCPUs (Intel Xeon).", "r²SCAN single point, 20 runs (spin-polarised): from 5 s (16 atoms, 96 k-points, light settings) to 3.4 min (32 atoms, 240 k-points) on 16 vCPUs, summing to 12 min.", "r²SCAN relaxation, 3 runs (spin-polarised): from 44 s (16 atoms, 192 k-points, 8 steps) to 2.3 min (32 atoms, 90 k-points, 8 steps) on 16 vCPUs, summing to 4.4 min.", "r²SCAN single point with band energies, 2 runs (16 atoms, 480 k-points, spin-polarised): 29 s (bands at 5 k-points) and 46 s (bands at 347 k-points) on 16 vCPUs (AMD EPYC).", "r²SCAN single point with density of states (16 atoms, 100 k-points, 800-point k-mesh for the density of states, spin-polarised): 15 s on 16 vCPUs (AMD EPYC).", "r²SCAN+SOC single point with density of states (16 atoms, 100 k-points, 800-point k-mesh for the density of states): 61 s on 16 vCPUs (AMD EPYC).", "Together these used 5.1 vCPU-hours."]}}